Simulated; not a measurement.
{"subject": "Diffusion of C in place of Si, with one Si vacancy, along the coherent interface of C54 TiSi2(001) with O-terminated α-quartz SiO2(0001)", "series": ["Vacancies, alone or with a guest, diffusing along the coherent interface of C54 TiSi2(001) with O-terminated α-quartz SiO2(0001), in which the moving element changes", "Diffusion of C in place of Si, with one Si vacancy, along interfaces of TiSi2 (C54), in which the liner or cap changes"], "method": "Plane-wave PAW r²SCAN, at a cutoff of 540 eV, with no spin–orbit coupling, zero-point energy, tunnelling or entropy. The periodic cell has 108 sites and one defect, 8.2 Å from its images. Its size is fixed, as are the atoms at its second interface, 12.8 Å away through the TiSi2 and 11.5 Å on the other side. The perfect crystal's cell has 96 sites, and meshes that are about as dense. A learned potential proposed the defect's forms and the hops between them, some of several atoms at once, from 4.5 Å into the TiSi2, where heights are negative, to 1.0 Å beyond the interface. Any Si site of the SiO2 in that zone counted as the wire's do. The guest wasn't tried on the other sites of the SiO2 or inside that, where it may lie lower. An optimiser of ours then relaxed on r²SCAN's forces the forms that might be lowest, and the forms and saddles of the lowest routes, aiming at 0.03 eV/Å, on 6 k-points and with a Gaussian smearing of 0.25 eV. Those runs had no spin. For some lesser hop it found only a path that stays under the route's top, and no saddle. Hops in which atoms pass from site to site in a ring round the cell, or that take an antisite about half its width from the rest of the defect, were left out. Each relaxed hop was traced from end to end, in steps that move no atom by more than about 1 Å, so a short one may have no points but its ends and its top. No frequencies were calculated. Each energy is a single point on 41 k-points, with a search for lower electronic states, extrapolated from a smearing of 0.15 eV. There the program solves a few k-points and interpolates to the rest, and the search's trials take a coarser mesh. The other methods are such single points on r²SCAN's deciding structures, on 41 k-points, scaled to their own volume of TiSi2: PBEsol (510 eV, lengths × 0.996) and RPBE (510 eV, lengths × 1.0114). Lengths, charges and moments are r²SCAN's. A route is a chain of hops that carries C on without end, at least partly along the named direction, and its migration barrier is its highest point over that defect's lowest form. A guest and its vacancy or extra atom travel together, within about half the cell's width, so routes on which they part are left out. Of the host's atoms only Si was sent from site to site, so forms and routes with antisites weren't sought, though any that turned up count. They could raise or lower the barrier. Each migration barrier counts from the lowest state in its own cell, so where the interface binds the mover it can have a higher one than the crystal and still carry more.", "known_errors": "In random cases without a gap, a second search, twice as hard and on another potential, changed the easiest direction's value by 0.03 eV on average (2% of the mean value), and by over 0.1 eV in 4 of 32, and the other direction's by 0.02 eV on average (1% of the mean value), and by over 0.1 eV in 3 of 32. In tests, mostly of metals' grain boundaries, a new search in a cell of about twice the area changed the easiest direction's value by 0.15 eV on average (8% of the mean value), and by over 0.1 eV in 7 of 12, and the other direction's by 0.13 eV on average (6% of the mean value), and by over 0.1 eV in 3 of 11. One ordered boundary or interface at 0 K isn't a real one, which is more disordered and has many routes. ", "lab_check": "This sort missed its lab check, of activation energies along wires' interfaces. Differences between liners or caps were off by 0.39 eV, or 128% of their measured size. Real liners and caps are often amorphous, and ours are crystals.", "clean_interface": {"method": "r²SCAN", "surface_cells_of_wire_and_partner": [1, 1], "angle_between_their_shortest_lattice_vectors_deg": 0.1, "wire_strain_percent": 0, "partner_principal_strains_percent": [-2.9, -3.4], "wire_thickness_A": 12.8, "partner_thickness_A": 11.4, "wire_atoms_in_a_full_layer": 9, "wire_atoms_added_at_the_interface": -6, "wires_outer_layers": [{"atoms": 3, "spacing_from_the_partners_first_layer_A": 0.36}, {"atoms": 9, "spacing_from_the_partners_first_layer_A": 2.23}], "pairs_across_the_interface": {"Si-O": {"shortest_A": 1.65, "within_2.12_A": {"pairs_per_nm2": 6.8, "mean_A": 1.7}}, "Si-Si": {"shortest_A": 2.88}, "Ti-O": {"shortest_A": 1.94, "within_2.71_A": {"pairs_per_nm2": 11.9, "mean_A": 2.22}}, "Ti-Si": {"shortest_A": 2.91, "within_3.25_A": {"pairs_per_nm2": 3.4, "mean_A": 3.07}}}, "work_of_parting_one_layer_within_the_wire_J_m2": 3.26, "found_by": "learned potentials' searches over translations and the number of the wire's formula units, with the lowest forms relaxed in r²SCAN. The orientation and termination were chosen, and the interface was kept sharp."}, "doubts": ["Some of these results are doubtful; see the notes after them."], "in_the_perfect_crystal": [{"defect": "C in place of Si, with one Si vacancy", "searched": {"PET-MAD": {"starts": 48, "forms": 45, "paths": 396}, "r²SCAN": {"forms": 7, "paths": 7, "further_tops_looked_at": 9}}, "forms": [{"form": "A", "C": {"neighbours_A": {"Si": [1.96, 1.96]}, "next_atom_beyond_those_A": 2.42, "Voronoi_volume_A3": 14.1, "from_the_nearest_Si_site_A": 1.58, "Bader_charge_e": -2.24}, "emptiest_Si_site_before_it_was_emptied": {"neighbours_A": {"Si": [2.52, 2.52, 2.67, 2.79, 2.79, 3.19, 3.19, 3.19, 3.19], "Ti": [2.55, 2.55, 2.74, 2.74, 2.78]}, "next_atom_beyond_those_A": 4.18, "Voronoi_volume_A3": 13.9}, "nearest_atom_to_that_site_now_A": 1.58, "C_to_that_A": 1.58, "over_the_lowest_form_eV": {"r²SCAN": 0.0}}, {"form": "B", "C": {"neighbours_A": {"Si": [1.86, 1.92]}, "next_atom_beyond_those_A": 2.28, "Voronoi_volume_A3": 14.1, "from_the_nearest_Si_site_A": 1.55, "Bader_charge_e": -2.36}, "emptiest_Si_site_before_it_was_emptied": {"neighbours_A": {"Si": [2.52, 2.52, 2.67, 2.79, 2.79, 3.19, 3.19, 3.19, 3.19], "Ti": [2.55, 2.55, 2.74, 2.74, 2.78]}, "next_atom_beyond_those_A": 4.18, "Voronoi_volume_A3": 13.9}, "nearest_atom_to_that_site_now_A": 1.9, "C_to_that_A": 1.9, "over_the_lowest_form_eV": {"r²SCAN": 0.84}}, {"form": "C", "C": {"neighbours_A": {"Si": [2.05, 2.14], "Ti": [2.28, 2.31, 2.44, 2.53]}, "next_atom_beyond_those_A": 2.75, "Voronoi_volume_A3": 12.8, "from_the_nearest_Si_site_A": 0.75, "Bader_charge_e": -1.79}, "emptiest_Si_site_before_it_was_emptied": {"neighbours_A": {"Si": [2.52, 2.52, 2.67, 2.79, 2.79, 3.19, 3.19, 3.19, 3.19], "Ti": [2.55, 2.55, 2.74, 2.74, 2.78]}, "next_atom_beyond_those_A": 4.18, "Voronoi_volume_A3": 13.9}, "nearest_atom_to_that_site_now_A": 2.51, "C_to_that_A": 3.15, "over_the_lowest_form_eV": {"r²SCAN": 0.86}}], "main_hops": [{"hop": 1, "between_forms": ["B", "C"], "atoms_that_move_A": [["C", 2.35]], "C_at_the_top": {"neighbours_A": {"Si": [1.95, 2.4], "Ti": [2.19, 2.19, 2.52]}, "next_atom_beyond_those_A": 2.7, "Voronoi_volume_A3": 14.0, "Bader_charge_e": -1.68}, "top_over_its_two_ends_eV": {"r²SCAN": [0.5, 0.48]}, "top_over_the_lowest_form_eV": {"r²SCAN": 1.34}}], "lowest_route_in_any_direction": {"hops_in_a_repeat": 14, "repeat_A": 4.75, "highest_hop": 1, "migration_barrier_eV": {"r²SCAN": 1.34, "PBEsol": 1.23, "RPBE": 1.11}}}], "at_the_interface": [{"defect": "C in place of Si, with one Si vacancy", "searched": {"PET-MAD": {"starts": 206, "forms": 300, "paths": 437}, "r²SCAN": {"forms": 60, "paths": 44, "further_tops_looked_at": 96}}, "forms": [{"form": "A", "C": {"height_A": -1.17, "neighbours_A": {"Si": [1.81, 1.82]}, "next_atom_beyond_those_A": 2.16, "Voronoi_volume_A3": 11.6, "from_the_nearest_Si_site_A": 1.43, "Bader_charge_e": -2.51}, "emptiest_Si_site_before_it_was_emptied": {"height_A": 0.52, "neighbours_A": {"O": [1.68, 1.73]}, "next_atom_beyond_those_A": 2.36, "Voronoi_volume_A3": 11.6}, "nearest_atom_to_that_site_now_A": 1.49, "C_to_that_A": 3.13, "host_atoms_well_off_their_sites": 3, "over_the_lowest_form_eV": {"r²SCAN": 0.0}}, {"form": "B", "C": {"height_A": -1.43, "neighbours_A": {"Si": [1.86, 1.97, 1.99], "Ti": [2.16]}, "next_atom_beyond_those_A": 2.71, "Voronoi_volume_A3": 12.2, "from_the_nearest_Si_site_A": 0.81, "Bader_charge_e": -2.41}, "emptiest_Si_site_before_it_was_emptied": {"height_A": 0.52, "neighbours_A": {"O": [1.68, 1.73]}, "next_atom_beyond_those_A": 2.36, "Voronoi_volume_A3": 11.6}, "nearest_atom_to_that_site_now_A": 1.69, "C_to_that_A": 2.06, "host_atoms_well_off_their_sites": 2, "over_the_lowest_form_eV": {"r²SCAN": 1.13}}, {"form": "C", "C": {"height_A": -1.08, "neighbours_A": {"Si": [1.85, 1.86], "Ti": [2.17, 2.25, 2.36]}, "next_atom_beyond_those_A": 2.91, "Voronoi_volume_A3": 11.4, "from_the_nearest_Si_site_A": 1.09, "Bader_charge_e": -2.39}, "emptiest_Si_site_before_it_was_emptied": {"height_A": -1.37, "neighbours_A": {"Si": [2.36, 2.48, 2.56, 2.79, 2.99], "Ti": [2.55, 2.69, 2.79, 2.83]}, "next_atom_beyond_those_A": 3.12, "Voronoi_volume_A3": 15.7}, "nearest_atom_to_that_site_now_A": 2.42, "C_to_that_A": 3.36, "host_atoms_well_off_their_sites": 2, "over_the_lowest_form_eV": {"r²SCAN": 1.21}}, {"form": "D", "C": {"height_A": -1.5, "neighbours_A": {"Si": [1.87, 1.98, 2.15], "Ti": [2.25, 2.29]}, "next_atom_beyond_those_A": 2.6, "Voronoi_volume_A3": 10.9, "from_the_nearest_Si_site_A": 0.97, "moment_muB": 0.01}, "emptiest_Si_site_before_it_was_emptied": {"height_A": -1.48, "neighbours_A": {"Ti": [2.4, 2.47, 2.68, 2.72, 2.75], "Si": [2.45, 2.62, 2.79, 2.8]}, "next_atom_beyond_those_A": 3.09, "Voronoi_volume_A3": 14.4}, "nearest_atom_to_that_site_now_A": 1.37, "C_to_that_A": 4.09, "host_atoms_well_off_their_sites": 2, "over_the_lowest_form_eV": {"r²SCAN": 1.49}}, {"form": "E", "C": {"height_A": -2.38, "neighbours_A": {"Si": [1.87, 1.88]}, "next_atom_beyond_those_A": 2.19, "Voronoi_volume_A3": 14.2, "from_the_nearest_Si_site_A": 1.61, "Bader_charge_e": -2.34}, "emptiest_Si_site_before_it_was_emptied": {"height_A": -1.37, "neighbours_A": {"Si": [2.36, 2.48, 2.56, 2.79, 2.99], "Ti": [2.55, 2.69, 2.79, 2.83]}, "next_atom_beyond_those_A": 3.12, "Voronoi_volume_A3": 15.7}, "nearest_atom_to_that_site_now_A": 1.72, "C_to_that_A": 1.72, "over_the_lowest_form_eV": {"r²SCAN": 1.98}}], "main_hops": [{"hop": 1, "between_forms": ["B", "E"], "atoms_that_move_A": [["Si", 2.0], ["C", 1.93]], "C_at_the_top": {"height_A": -2.46, "neighbours_A": {"Si": [1.85, 1.85], "Ti": [2.14, 2.3]}, "next_atom_beyond_those_A": 2.71, "Voronoi_volume_A3": 12.7, "Bader_charge_e": -2.35}, "top_over_its_two_ends_eV": {"r²SCAN": [1.27, 0.42]}, "top_over_the_lowest_form_eV": {"r²SCAN": 2.4}}, {"hop": 2, "between_forms": ["C", "E"], "atoms_that_move_A": [["C", 2.4]], "C_at_the_top": {"height_A": -1.89, "neighbours_A": {"Si": [1.94, 2.03, 2.38], "Ti": [2.33, 2.48, 2.51]}, "next_atom_beyond_those_A": 3.12, "Voronoi_volume_A3": 14.1, "Bader_charge_e": -2.07}, "top_over_its_two_ends_eV": {"r²SCAN": [1.24, 0.47]}, "top_over_the_lowest_form_eV": {"r²SCAN": 2.45}}, {"hop": 3, "between_forms": ["D", "B"], "atoms_that_move_A": [["Si", 2.34], ["Ti", 1.25], ["Si", 0.94]], "Si_at_the_top": {"height_A": -1.26, "neighbours_A": {"Si": [2.27, 2.89], "Ti": [2.39, 2.59, 2.63, 2.63]}, "next_atom_beyond_those_A": 3.0, "Voronoi_volume_A3": 15.5, "Bader_charge_e": -0.73}, "top_over_its_two_ends_eV": {"r²SCAN": [1.01, 1.37]}, "top_over_the_lowest_form_eV": {"r²SCAN": 2.5}}], "lowest_route_along_[110]": {"hops_in_a_repeat": 19, "repeat_A": {"[110]": 7.11, "the normal to [110]": 4.13}, "highest_hop": 3, "migration_barrier_eV": {"r²SCAN": 2.5, "PBEsol": 2.47, "RPBE": 2.38}}, "lowest_route_along_the_normal_to_[110]": {"hops_in_a_repeat": 19, "repeat_A": {"[110]": 7.11, "the normal to [110]": 4.13}, "highest_hop": 3, "migration_barrier_eV": {"r²SCAN": 2.5, "PBEsol": 2.47, "RPBE": 2.38}}}], "result": {"in the perfect crystal": {"migration_barrier_eV": {"r²SCAN": 1.34, "PBEsol": 1.23, "RPBE": 1.11}}, "along [110]": {"migration_barrier_eV": {"r²SCAN": 2.5, "PBEsol": 2.47, "RPBE": 2.38}}, "along the normal to [110]": {"migration_barrier_eV": {"r²SCAN": 2.5, "PBEsol": 2.47, "RPBE": 2.38}}, "segregation_energy_eV_negative_if_bound": {"r²SCAN": -3.88, "PBEsol": -4.31, "RPBE": -4.04}, "easiest_top_over_the_lowest_state_in_the_perfect_crystal_eV": {"r²SCAN": -1.39, "PBEsol": -1.85, "RPBE": -1.67}, "easiest_direction_less_the_perfect_crystal_eV": {"r²SCAN": 1.16, "PBEsol": 1.24, "RPBE": 1.26}, "agreement": "The methods agree on the sign. In r²SCAN, PBEsol and RPBE the migration barrier is higher along the interface. They span 0.10 eV, or 8% of the largest.", "with_the_segregation_energy_counted": {"about": "That difference plus the segregation energy is the change in the activation energy of the flux that this defect carries, while it's dilute and in equilibrium with the perfect crystal. A strongly bound one soon fills its sites, and then gains less. Another defect may carry more.", "easiest_direction_less_the_perfect_crystal_eV": {"r²SCAN": -2.72, "PBEsol": -3.07, "RPBE": -2.78}, "agreement": "The methods agree on the sign. In r²SCAN, PBEsol and RPBE that flux has a lower activation energy along the interface. They span 0.35 eV, or 11% of the largest."}, "log10_rates": {"about": "The common logarithm of (kT/h) exp(−E/kT), per second, with that migration barrier as E. The prefactor is assumed, and entropies and correlation are left out, so it may be off by a few powers of ten. It's for a defect that is already there.", "at_100_C": {"easiest direction": {"r²SCAN": -20.9, "PBEsol": -20.5, "RPBE": -19.3, "spread": 1.6}, "perfect crystal": {"r²SCAN": -5.2, "PBEsol": -3.7, "RPBE": -2.1, "spread": 3.1}}, "at_400_C": {"easiest direction": {"r²SCAN": -5.6, "PBEsol": -5.3, "RPBE": -4.7, "spread": 0.9}, "perfect crystal": {"r²SCAN": 3.1, "PBEsol": 3.9, "RPBE": 4.8, "spread": 1.7}}}}, "structures": {"of": "C in place of Si, with one Si vacancy, at the interface, relaxed in r²SCAN", "cell_A": [[7.1153, 4.1324, 0.0], [-7.1577, 4.1324, 0.0], [-1.769, 0.4366, 24.2586]], "interface_at_z_A": 12.13, "symbols": "Ti Ti Ti O O O O O O Si Si Si Si Si Si Si Si Si Ti Ti Ti Ti Ti Ti Ti Ti Ti Ti Ti Ti Ti Ti Ti Ti O O O O O O O O O O O O O O O O O O O O O O O O O O O O O O Si Si Si Si Si Si Si Si Si Si Si Si Si Si Si Si Si Si Si Si Si Si Si Si Si Si Si Si Si Si Si Si Si Si Si Si Si Si Si Si Si Si C", "lowest_form_A": [[-0.74, 3.1, 24.09], [-3.14, 7.23, 24.09], [-5.5, 3.09, 24.1], [-2.79, 7.75, 22.32], [-5.15, 3.6, 22.32], [-0.38, 3.61, 22.32], [-4.78, 6.1, 22.79], [-0.05, 6.12, 22.8], [-2.4, 2.0, 22.81], [-5.93, 4.08, 0.25], [-3.81, 5.6, 0.04], [-1.17, 4.09, 0.25], [0.94, 5.61, 0.06], [3.59, 4.08, 0.24], [-1.42, 1.47, 0.06], [-2.28, 0.86, 21.63], [-4.68, 4.95, 21.62], [0.07, 4.98, 21.63], [-0.21, 0.58, 2.22], [-2.6, 4.71, 2.21], [2.15, 4.72, 2.21], [-4.95, 4.69, 4.45], [-0.19, 4.68, 4.44], [4.57, 4.68, 4.43], [0.97, 6.68, 6.57], [-1.4, 2.53, 6.59], [3.36, 2.54, 6.56], [-3.67, 2.5, 8.7], [1.01, 2.54, 8.8], [-1.35, 6.64, 8.8], [2.34, 4.59, 11.04], [-0.12, 0.28, 10.95], [-2.62, 4.56, 10.99], [-4.91, 4.25, 12.86], [2.3, 4.58, 12.9], [-6.91, 4.58, 12.92], [-2.9, 4.6, 13.04], [-2.62, 7.08, 13.5], [-5.1, 2.82, 13.94], [-0.33, 2.88, 13.33], [3.93, 5.51, 14.83], [-5.52, 5.67, 14.7], [-0.82, 5.54, 14.7], [-3.19, 5.22, 15.52], [1.53, 4.79, 15.44], [-0.77, 1.0, 15.39], [4.44, 3.72, 16.74], [-5.18, 3.86, 16.71], [-0.49, 3.76, 16.7], [-4.78, 6.34, 17.25], [0.09, 6.24, 17.16], [-2.3, 2.05, 17.29], [2.51, 4.39, 18.53], [-7.1, 4.32, 18.53], [-2.34, 4.3, 18.57], [-2.86, 6.74, 19.15], [-5.2, 2.65, 19.11], [-0.42, 2.63, 19.13], [-3.18, 1.43, 20.4], [-5.56, 5.48, 20.36], [-0.82, 5.52, 20.37], [-3.18, 4.84, 21.04], [1.55, 4.89, 21.01], [-7.96, 4.88, 21.02], [-4.99, 3.3, 2.29], [2.17, 1.97, 2.28], [-0.23, 3.29, 2.29], [-0.23, 6.11, 2.28], [4.53, 3.29, 2.29], [-2.59, 1.98, 2.28], [2.22, 6.07, 4.42], [-2.6, 3.29, 4.41], [-0.14, 1.94, 4.44], [2.15, 3.29, 4.4], [-2.53, 6.06, 4.42], [-0.25, 7.42, 4.41], [3.31, 5.26, 6.56], [-3.73, 3.95, 6.57], [0.96, 1.16, 6.61], [1.01, 3.93, 6.58], [-1.44, 5.28, 6.6], [5.78, 3.92, 6.57], [3.44, 3.91, 8.69], [-1.34, 1.09, 8.76], [-6.09, 3.91, 8.72], [-3.78, 5.28, 8.74], [-1.35, 3.93, 8.72], [1.07, 5.24, 8.69], [4.41, 3.23, 11.85], [-2.4, 1.74, 10.83], [-4.91, 3.13, 10.72], [2.38, 1.91, 10.81], [-0.52, 3.01, 11.64], [-0.1, 5.32, 10.82], [-2.35, 5.63, 14.19], [2.43, 5.43, 14.26], [0.08, 1.52, 14.13], [4.87, 5.13, 16.07], [-4.69, 5.25, 16.08], [0.06, 5.11, 16.0], [3.44, 3.23, 17.93], [1.01, 7.35, 17.89], [-1.36, 3.19, 17.94], [-2.31, 5.36, 19.79], [2.46, 5.42, 19.78], [-7.06, 5.37, 19.77], [-1.36, 6.62, 10.96]], "top_of_the_easiest_route_A": [[-0.74, 3.1, 24.09], [-3.14, 7.23, 24.09], [-5.5, 3.09, 24.1], [-2.79, 7.75, 22.32], [-5.15, 3.6, 22.32], [-0.38, 3.61, 22.32], [-4.78, 6.1, 22.79], [-0.05, 6.12, 22.8], [-2.4, 2.0, 22.81], [-5.93, 4.08, 0.25], [-3.81, 5.6, 0.04], [-1.17, 4.09, 0.25], [0.94, 5.61, 0.06], [3.59, 4.08, 0.24], [-1.42, 1.47, 0.06], [-2.28, 0.86, 21.63], [-4.68, 4.95, 21.62], [0.07, 4.98, 21.63], [-0.22, 0.63, 2.22], [-2.62, 4.76, 2.21], [2.14, 4.76, 2.2], [-5.05, 4.76, 4.41], [-0.28, 4.76, 4.43], [4.48, 4.74, 4.42], [0.88, 6.8, 6.55], [-1.5, 2.66, 6.58], [3.26, 2.67, 6.57], [-4.01, 2.65, 8.61], [0.8, 2.65, 8.67], [-1.62, 6.81, 8.86], [2.03, 4.61, 10.89], [-0.27, 0.7, 10.92], [-2.68, 4.92, 10.96], [-5.29, 3.56, 12.12], [2.79, 4.44, 12.9], [-6.77, 4.59, 12.92], [-2.49, 4.7, 12.87], [-2.45, 7.13, 13.61], [-5.03, 2.69, 13.73], [-0.88, 2.52, 13.82], [3.98, 5.51, 14.97], [-5.7, 5.8, 14.96], [-0.79, 5.52, 14.8], [-3.26, 5.15, 15.36], [1.56, 4.7, 15.32], [-0.77, 0.5, 15.47], [4.34, 3.6, 16.8], [-5.15, 3.75, 16.66], [-0.42, 3.67, 16.72], [-4.72, 6.13, 17.39], [0.2, 6.11, 17.2], [-2.17, 1.91, 17.34], [2.46, 4.28, 18.6], [-7.05, 4.25, 18.54], [-2.29, 4.24, 18.56], [-2.84, 6.69, 19.22], [-5.13, 2.62, 19.1], [-0.36, 2.59, 19.16], [-3.16, 1.4, 20.38], [-5.55, 5.46, 20.36], [-0.8, 5.48, 20.36], [-3.18, 4.8, 21.06], [1.57, 4.91, 21.05], [-7.95, 4.85, 21.02], [-5.0, 3.33, 2.29], [2.15, 2.03, 2.26], [-0.24, 3.34, 2.3], [-0.25, 6.16, 2.27], [4.52, 3.33, 2.29], [-2.61, 2.02, 2.27], [2.14, 6.13, 4.41], [-2.67, 3.35, 4.38], [-0.23, 2.0, 4.43], [2.07, 3.35, 4.38], [-2.63, 6.14, 4.43], [-0.35, 7.49, 4.41], [3.22, 5.36, 6.53], [-3.83, 4.05, 6.48], [0.85, 1.23, 6.56], [0.92, 4.03, 6.54], [-1.54, 5.43, 6.59], [5.69, 4.07, 6.63], [3.32, 4.0, 8.82], [-1.64, 1.28, 8.78], [-6.33, 4.04, 8.75], [-3.99, 5.29, 8.59], [-1.58, 4.08, 8.71], [0.79, 5.37, 8.67], [-2.76, -0.22, 12.29], [-3.3, 2.37, 10.87], [2.2, 1.77, 10.64], [-1.57, 2.41, 12.33], [-0.33, 3.56, 10.72], [0.08, 6.33, 10.76], [-2.27, 5.62, 14.18], [2.55, 5.39, 14.26], [0.06, 1.26, 14.3], [4.92, 4.95, 16.16], [-4.7, 5.19, 16.08], [0.13, 5.01, 16.02], [3.4, 3.12, 18.02], [1.06, 7.29, 17.88], [-1.3, 3.12, 17.96], [-2.3, 5.29, 19.8], [2.47, 5.38, 19.79], [-7.04, 5.31, 19.77], [3.75, 3.09, 10.7]]}, "notes_on_the_results": {"doubts": ["For C in place of Si, with one Si vacancy, at the interface: in its lowest form the two sides have sheared by 0.4 Å, which one defect couldn't do to a wide interface, so its energy depends on the cell's coverage."]}, "run_times": ["search for forms and paths on the learned potential PET-MAD, 3 runs (107 atoms): 43 to 3,150 s each on 16 vCPUs (AMD EPYC 9755, Intel Xeon).", "r²SCAN relaxations of forms, paths and saddles in the DFT code, 42 runs (107 atoms): 9 to 217 s each on one H100.", "force constants on the learned potential PET-MAD, from which DFT's optimiser starts, 29 runs (107 atoms): 30 to 356 s each on 8 vCPUs (AMD EPYC, AMD EPYC 9755, Intel Xeon).", "search for forms and paths on the learned potential PET-MAD, 46 runs (95 to 107 atoms): 2 to 2,366 s each on 8 vCPUs (AMD EPYC, AMD EPYC 9755, Intel Xeon).", "r²SCAN single point, with a search for lower electronic states, in the DFT code, 13 runs (95 to 108 atoms): 496 to 1,086 s each on 8 vCPUs (AMD EPYC, AMD EPYC 9755).", "r²SCAN single point, with a search for lower electronic states, in the DFT code, in which at least one calculation stopped for want of memory (107 atoms): 1,067 s on 8 vCPUs (AMD EPYC 9755).", "r²SCAN single point, with a search for lower electronic states, in the DFT code (107 atoms): 55 s on one H100.", "PBEsol stresses of the perfect crystal, for its lattice, in the DFT code (6 atoms): 76 s on 16 vCPUs (AMD EPYC).", "PBEsol single point, with a search for lower electronic states, in the DFT code, 7 runs (95 to 108 atoms): 292 to 397 s each on 8 vCPUs (AMD EPYC, AMD EPYC 9755, Intel Xeon).", "RPBE stresses of the perfect crystal, for its lattice, in the DFT code (6 atoms): 59 s on 16 vCPUs (AMD EPYC).", "RPBE single point, with a search for lower electronic states, in the DFT code, 7 runs (95 to 108 atoms): 208 to 534 s each on 8 vCPUs (AMD EPYC, AMD EPYC 9755).", "r²SCAN relaxations of forms, paths and saddles in the DFT code, 17 runs (95 atoms): 194 to 879 s each on 8 vCPUs (AMD EPYC 9755)."]}